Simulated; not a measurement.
{"formula": "PbBiO2Cl", "space_group": "Cmcm", "property": "the gap in a hybrid whose exact exchange follows the crystal's screening at every distance", "method": {"name": "a range-separated dielectric-dependent hybrid, starting from the crystal as relaxed in r²SCAN", "program": "dft", "run_in": "DD-RSH-CAM with spin–orbit coupling", "in_general": "DD-RSH-CAM (Chen et al., 2018, Phys. Rev. Materials 2, 073803) has full exact exchange at short range, and at long range a share 1/ε∞, by r²SCAN. Elements beyond Ni bring spin–orbit coupling, except beside some lanthanides. Zero-point motion is omitted. On 37 semiconductors without O or Cu, at measured cells, its mean error was 0.16 eV, and plain HSE06's 0.22. Many oxides' gaps are 0.5 to 1 eV too wide. The DFT code gives the permittivity, the screening and the levels. Our own scripts fit the range, and find the band edges, taking levels between the k-mesh's points from a like hybrid of shorter range."}, "notes": ["The DFT code calculated the crystal as relaxed in r²SCAN, with no atom moved, and made its orbitals self-consistent in the dielectric-dependent hybrid DD-RSH-CAM. Here its share of exact exchange falls from 100% at short range to 19.2% at long range, and the rest is PBE's. The share is half way down when two electrons are 0.37 Å apart."], "structure": {"cell": {"a": 5.649, "b": 12.501, "c": 5.592}, "sites": [["Pb", "4c", 0, 0.1064, 0.25], ["Bi", "4c", 0, 0.4118, 0.25], ["O", "8e", 0.2634, 0, 0], ["Cl", "4c", 0, 0.7549, 0.25]], "relaxed_in": "r²SCAN", "starting_structure": "a measured one from the Crystallography Open Database"}, "values": {"band_gap_by_DD-RSH-CAM_in_eV": 3.51, "excess_of_the_least_direct_gap_over_the_band_gap_by_DD-RSH-CAM_in_eV": 0, "electronic_permittivity_by_r²SCAN": 5.2, "inverse_range_of_the_screening_in_Å⁻¹": 1.28}, "notes_on_the_results": {"notes": ["The share at long range is the inverse of the electronic permittivity, which by perturbation theory in r²SCAN is 5.20, the mean of the principal values 4.87, 5.30 and 5.42.", "The inverse range, μ = 1.28 Å⁻¹, is fitted to the screening, as calculated at 822 wavevectors in the random-phase approximation on r²SCAN's bands.", "Band gap in DD-RSH-CAM, with spin–orbit coupling: 3.51 eV, direct, at Γ. Without the coupling the band gap is 3.68 eV."]}, "run_times": {"this_calculation": ["r²SCAN DFPT permittivity and Born charges with their ground state (10 atoms, 96 k-points, further k-points of its own for the field's response): 30 s on 16 vCPUs (Intel Xeon).", "RPA@r²SCAN dielectric matrix at one q-point with its ground state (10 atoms, 4 k-points, 824 empty bands, 150 eV screening cutoff): 9 s on 16 vCPUs (AMD EPYC).", "DD-RSH-CAM single point (10 atoms, 48 k-points): 64 s on 16 vCPUs (Intel Xeon).", "DD-RSH-CAM's screened stand-in single point with band energies (10 atoms, 48 k-points, bands at 5 k-points): 90 s on 16 vCPUs (Intel Xeon).", "DD-RSH-CAM+SOC single point (10 atoms, 48 k-points): 3.0 min on 16 vCPUs (AMD EPYC).", "DD-RSH-CAM's screened stand-in+SOC single point with band energies (10 atoms, 48 k-points, bands at 2 k-points): 4.0 min on 16 vCPUs (AMD EPYC).", "Together these used 2.7 vCPU-hours."]}}